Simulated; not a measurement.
{"material": "amorphous La₀.₆Al₀.₄O₁.₀₉N₀.₂₇ on GaN", "family": "amorphous insulators on GaN and silicon carbide", "design": {"channel": "GaN", "host": "La", "guest": "Al", "share": 0.4, "nitrogen": 0.2}, "what": "one cell of amorphous La₀.₆Al₀.₄O₁.₀₉N₀.₂₇", "formula": "Al18La26N12O48", "method": "Quenched from the melt with the learned potential PET-MAD, which also gave the vibrations, and relaxed with its cell in r²SCAN (our DFT code). The gap with vibrations is from one snapshot, so its difference from the gap at rest is noisy. A gap is at Γ. It passes over one filled level for every 20 anions, and up to as many empty ones that are spread over fewer than ten atoms. The optical permittivity is from r²SCAN in VASP.", "check_against_measurements": {"summary": "Barriers for holes were compared with 18 photoemission values from three groups, mostly of simple oxides on GaN. A change of insulator within one group's values was 0.63 eV off, against 1.03 eV for predicting no change, but among the metal oxides alone it was hardly better than predicting no change. Barriers for electrons failed the same check (1.6 eV off, no better than no change), and oxynitrides, the interface's own dipole and the other properties are unchecked.", "properties": {"barrier for holes": {"bar": "missed, with an error in a change of 0.63 eV, where 0.5 was allowed and predicting no change gives 1.03", "least_change_taken_as_resolved": "0.65 eV"}}, "failed": {"barrier for electrons": "an error in a change of 1.63 eV, against a bar of 0.50 and 1.60 for predicting no change"}}, "known_limit": "Against 12 measured cases on GaN and SiC, ten of this method's conduction edges were within about 0.8 eV, as often high as low. MgO's was about 3 eV too low, and that of an oxide of Al and Ti 1.5 eV too high. So a change in the barrier for electrons between insulators was no better than predicting none.", "caveats": ["By our own rule, a cell is partly crystallised if its cations' strongest Bragg peak is over half a perfect crystal's. Glassy ones have 0.15 to 0.4 of it, and some lie between.", "The hybrid's gaps of these glasses can miss those of real films by about 2 eV either way. Silica's is 9.9 eV against a measured 8.9 (Afanas'ev and Stesmans, 2000), and MgO's barriers on GaN are 2.3 eV for holes and 0.1 for electrons, against a measured 1.2 and 2.8 (Supardan and colleagues, 2019)."], "quench_ps": 13.8, "partly_crystallised": false, "density_g_cm3": 5.303, "optical_permittivity_zz": 4.207, "gap_ev": {"r2scan": 3.016, "hse06": 3.845, "dielectric_dependent_pbe0": 4.485, "dielectric_dependent_pbe0_with_vibrations": 4.46}, "cations": {"Al": {"anions_around": 4.0, "median_bond_angstrom": 1.803}, "La": {"anions_around": 6.615, "median_bond_angstrom": 2.516}}, "largest_force_left_ev_angstrom": 0.041, "structure_from_learned_potential": {"lattice_angstrom": [[11.613, 0.0, 0.0], [0.0, 11.613, 0.0], [0.0, 0.0, 11.613]], "sites_fractional": [["O", 0.3288, 0.5921, 0.8108], ["Al", 0.7519, 0.2029, 0.6439], ["Al", 0.081, 0.0634, 0.0379], ["O", 0.5037, 0.0121, 0.0379], ["Al", 0.5136, 0.2506, 0.3423], ["La", 0.5541, 0.4318, 0.5626], ["O", 0.9866, 0.3425, 0.2932], ["Al", 0.838, 0.5562, 0.965], ["O", 0.83, 0.9913, 0.3249], ["O", 0.9128, 0.5356, 0.834], ["La", 0.2647, 0.0737, 0.405], ["O", 0.0949, 0.9807, 0.1684], ["N", 0.5658, 0.473, 0.7668], ["O", 0.7659, 0.5117, 0.5545], ["La", 0.4078, 0.4111, 0.8778], ["Al", 0.0566, 0.5968, 0.5128], ["O", 0.9602, 0.5469, 0.4079], ["O", 0.6039, 0.2156, 0.6023], ["La", 0.6676, 0.0314, 0.1902], ["O", 0.434, 0.7719, 0.6144], ["O", 0.3113, 0.839, 0.9675], ["Al", 0.459, 0.1653, 0.583], ["O", 0.5708, 0.2951, 0.9362], ["La", 0.9084, 0.7028, 0.7181], ["N", 0.6028, 0.8857, 0.3298], ["O", 0.6105, 0.6353, 0.4313], ["O", 0.4987, 0.5244, 0.0263], ["O", 0.6428, 0.5925, 0.1913], ["O", 0.1808, 0.6354, 0.4304], ["O", 0.0707, 0.0932, 0.6533], ["La", 0.2427, 0.6999, 0.6461], ["La", 0.8584, 0.2307, 0.9781], ["La", 0.2494, 0.3851, 0.6191], ["O", 0.0015, 0.2261, 0.8318], ["O", 0.387, 0.2268, 0.7062], ["N", 0.0914, 0.5243, 0.6499], ["O", 0.7672, 0.8575, 0.1063], ["La", 0.7068, 0.8683, 0.9195], ["O", 0.3144, 0.1647, 0.0115], ["Al", 0.3047, 0.5491, 0.3946], ["La", 0.5792, 0.1215, 0.8269], ["O", 0.5259, 0.7609, 0.0118], ["O", 0.771, 0.2309, 0.1651], ["O", 0.1089, 0.2868, 0.5078], ["O", 0.9504, 0.6011, 0.0561], ["La", 0.235, 0.3103, 0.1256], ["Al", 0.0123, 0.1669, 0.5346], ["O", 0.412, 0.2437, 0.4589], ["La", 0.2062, 0.1547, 0.812], ["La", 0.9716, 0.8312, 0.0648], ["Al", 0.2038, 0.8685, 0.863], ["O", 0.7308, 0.0692, 0.9299], ["La", 0.8228, 0.3944, 0.4002], ["La", 0.0646, 0.5894, 0.2344], ["N", 0.1198, 0.9935, 0.9053], ["Al", 0.5461, 0.5559, 0.3134], ["O", 0.2106, 0.5083, 0.0657], ["O", 0.9557, 0.7618, 0.2562], ["La", 0.3394, 0.664, 0.0923], ["La", 0.9422, 0.3726, 0.7037], ["N", 0.8697, 0.2425, 0.5421], ["N", 0.4463, 0.0119, 0.5574], ["O", 0.2163, 0.4388, 0.3245], ["N", 0.4028, 0.6217, 0.2903], ["La", 0.7492, 0.7561, 0.2841], ["Al", 0.4512, 0.8906, 0.9583], ["O", 0.0423, 0.0724, 0.4213], ["O", 0.122, 0.7406, 0.8309], ["Al", 0.6032, 0.6331, 0.0493], ["O", 0.4569, 0.2173, 0.1975], ["O", 0.7201, 0.6527, 0.9546], ["La", 0.1252, 0.545, 0.8827], ["Al", 0.7195, 0.6587, 0.5374], ["La", 0.6177, 0.3618, 0.1276], ["Al", 0.6689, 0.3857, 0.848], ["Al", 0.4206, 0.9139, 0.6799], ["Al", 0.1202, 0.3289, 0.3625], ["O", 0.1761, 0.7577, 0.1616], ["O", 0.7572, 0.0518, 0.6764], ["N", 0.34, 0.9876, 0.2284], ["La", 0.9341, 0.0336, 0.7879], ["Al", 0.2114, 0.8958, 0.2225], ["O", 0.6199, 0.1437, 0.3567], ["N", 0.7648, 0.2843, 0.7786], ["La", 0.9956, 0.8711, 0.4203], ["N", 0.5132, 0.9127, 0.8139], ["N", 0.5805, 0.3989, 0.3359], ["O", 0.0369, 0.7417, 0.5721], ["O", 0.8896, 0.8433, 0.8541], ["Al", 0.396, 0.0883, 0.1204], ["La", 0.9557, 0.1356, 0.2486], ["O", 0.1976, 0.8836, 0.3771], ["O", 0.7557, 0.4275, 0.9778], ["O", 0.2744, 0.9001, 0.73], ["La", 0.677, 0.0006, 0.4819], ["O", 0.8071, 0.7713, 0.4832], ["O", 0.181, 0.2123, 0.288], ["La", 0.4373, 0.8134, 0.3963], ["La", 0.5262, 0.6746, 0.7712], ["O", 0.701, 0.7075, 0.6814], ["O", 0.0726, 0.2127, 0.0691], ["O", 0.2134, 0.364, 0.8282], ["O", 0.9279, 0.0425, 0.0379], ["N", 0.3691, 0.5146, 0.5373]]}, "structure_after_r2scan": {"lattice_angstrom": [[11.748, 0.03, -0.14], [0.03, 11.621, 0.21], [-0.14, 0.21, 11.549]], "sites_fractional": [["O", 0.3307, 0.5959, 0.8127], ["Al", 0.751, 0.1961, 0.6467], ["Al", 0.0793, 0.0599, 0.0376], ["O", 0.4957, 0.0135, 0.0408], ["Al", 0.5107, 0.2505, 0.3375], ["La", 0.5517, 0.4243, 0.5638], ["O", 0.9832, 0.3455, 0.2927], ["Al", 0.8367, 0.558, 0.9625], ["O", 0.8296, 0.9893, 0.3209], ["O", 0.9102, 0.5418, 0.8326], ["La", 0.2615, 0.0707, 0.4083], ["O", 0.0859, 0.9767, 0.172], ["N", 0.5607, 0.4716, 0.7647], ["O", 0.7778, 0.5047, 0.564], ["La", 0.4074, 0.4167, 0.8855], ["Al", 0.0606, 0.5988, 0.5138], ["O", 0.9658, 0.5429, 0.4117], ["O", 0.6032, 0.2034, 0.5999], ["La", 0.6717, 0.0329, 0.1767], ["O", 0.4345, 0.7728, 0.6184], ["O", 0.3168, 0.8378, 0.9668], ["Al", 0.4575, 0.1608, 0.5784], ["O", 0.5722, 0.2983, 0.9428], ["La", 0.911, 0.7096, 0.7112], ["N", 0.6026, 0.8846, 0.3313], ["O", 0.6164, 0.6251, 0.4348], ["O", 0.5037, 0.5293, 0.0279], ["O", 0.6472, 0.5946, 0.1958], ["O", 0.185, 0.6329, 0.4344], ["O", 0.0769, 0.0939, 0.6565], ["La", 0.2444, 0.7057, 0.6471], ["La", 0.8534, 0.2248, 0.9684], ["La", 0.246, 0.387, 0.6218], ["O", 0.9981, 0.2339, 0.8242], ["O", 0.3879, 0.2215, 0.7009], ["N", 0.0912, 0.5259, 0.6564], ["O", 0.7671, 0.8569, 0.1026], ["La", 0.7076, 0.8715, 0.9096], ["O", 0.3148, 0.1703, 0.0072], ["Al", 0.3062, 0.5483, 0.3948], ["La", 0.5682, 0.1293, 0.8322], ["O", 0.5299, 0.7654, 0.0157], ["O", 0.7764, 0.2267, 0.1606], ["O", 0.1045, 0.2908, 0.5098], ["O", 0.9479, 0.6005, 0.0566], ["La", 0.2346, 0.3076, 0.1252], ["Al", 0.0115, 0.17, 0.5385], ["O", 0.412, 0.2413, 0.4523], ["La", 0.207, 0.1614, 0.8168], ["La", 0.9689, 0.8279, 0.0624], ["Al", 0.2072, 0.8693, 0.8626], ["O", 0.7128, 0.0694, 0.9488], ["La", 0.8232, 0.3962, 0.4008], ["La", 0.0644, 0.5887, 0.2346], ["N", 0.1275, 0.994, 0.9083], ["Al", 0.5489, 0.5546, 0.3136], ["O", 0.2155, 0.5074, 0.0644], ["O", 0.9545, 0.7586, 0.2562], ["La", 0.3396, 0.664, 0.0913], ["La", 0.9291, 0.3848, 0.6966], ["N", 0.8671, 0.2409, 0.5455], ["N", 0.4411, 0.0093, 0.5506], ["O", 0.2132, 0.442, 0.326], ["N", 0.406, 0.622, 0.2926], ["La", 0.7492, 0.7589, 0.2876], ["Al", 0.4535, 0.8923, 0.9592], ["O", 0.0372, 0.0762, 0.4262], ["O", 0.1248, 0.7433, 0.832], ["Al", 0.6063, 0.6377, 0.0524], ["O", 0.4498, 0.2218, 0.1934], ["O", 0.7176, 0.6534, 0.9538], ["La", 0.1231, 0.544, 0.8796], ["Al", 0.7243, 0.6495, 0.5408], ["La", 0.6249, 0.3627, 0.1301], ["Al", 0.6662, 0.386, 0.8488], ["Al", 0.4203, 0.9147, 0.6795], ["Al", 0.1176, 0.3324, 0.3631], ["O", 0.178, 0.7574, 0.1638], ["O", 0.7645, 0.045, 0.6793], ["N", 0.3318, 0.9902, 0.2298], ["La", 0.945, 0.0321, 0.7872], ["Al", 0.2078, 0.8948, 0.225], ["O", 0.6186, 0.1447, 0.3457], ["N", 0.7534, 0.2816, 0.7776], ["La", 0.9944, 0.8736, 0.4137], ["N", 0.5131, 0.9213, 0.8144], ["N", 0.5816, 0.3967, 0.3352], ["O", 0.0431, 0.7438, 0.5682], ["O", 0.8908, 0.8411, 0.8516], ["Al", 0.3927, 0.0895, 0.1208], ["La", 0.9576, 0.1419, 0.2471], ["O", 0.1955, 0.8825, 0.3805], ["O", 0.7585, 0.427, 0.9744], ["O", 0.2763, 0.8989, 0.7287], ["La", 0.676, 0.0044, 0.4765], ["O", 0.8149, 0.7611, 0.489], ["O", 0.1759, 0.2163, 0.2917], ["La", 0.4392, 0.8152, 0.3956], ["La", 0.5312, 0.6707, 0.7742], ["O", 0.7015, 0.7008, 0.6805], ["O", 0.0713, 0.207, 0.0696], ["O", 0.2197, 0.3658, 0.8358], ["O", 0.9299, 0.0378, 0.0173], ["N", 0.3707, 0.5057, 0.5388]]}, "run_times": ["r²SCAN and HSE06 on the channel's crystal in our DFT code (4 atoms): 11 s on 16 vCPUs (Intel Xeon).", "melt, quench and vibrations of the glass with PET-MAD, 6 runs (104 atoms): 927 to 2,038 s each on 4 vCPUs (AMD EPYC, Intel Xeon).", "r²SCAN relaxation of the glass in our DFT code, 6 runs (104 atoms): 175 to 790 s each on 16 vCPUs (AMD EPYC, Intel Xeon).", "levels of the glass in our DFT code, once with HSE06 and twice with dielectric-dependent PBE0, 6 runs (104 atoms): 253 to 510 s each on 16 vCPUs (AMD EPYC, Intel Xeon).", "melt and quench of the insulator on the channel with PET-MAD, 10 runs (285 atoms): 691 to 1,553 s each on 16 vCPUs (AMD EPYC, Intel Xeon).", "r²SCAN relaxation of the stack in our DFT code, 10 runs (375 atoms): 500 to 1,918 s each on 16 vCPUs (AMD EPYC, Intel Xeon)."]}